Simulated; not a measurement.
{"formula": "ZnPt(NH3)4(C2O4)2·4H2O", "space_group": "Immm", "property": "Bader charges", "method": {"name": "r²SCAN+rVV10, with Bader's analysis of the density", "program": "our DFT code", "known_error": "In our tests on over 100 crystals, our DFT code's and VASP's mean charges of an element differed by 0.01 e in the median, and by about 0.3 e at most, in perchlorates, where our DFT code's match a calculation with all the electrons."}, "notes": ["Sites are numbered by element in the order of the structure's list, and are given only where an element's atoms differ by 0.05 e or more.", "A Bader charge is not an oxidation state: in a salt it's usually smaller, and in an alloy it also counts how the atoms share the space.", "Our own script averages the atoms' charges, and gives any maximum of the density on a bond between two like atoms of a non-metal or metalloid to those atoms.", "The values leave out spin–orbit coupling.", "The remaining notes are on the crystal's structure and ground state.", "In a crystal of molecules, the gap in r²SCAN+rVV10 was typically 35 to 45% narrower than by G₀W₀ in our tests.", "With spin–orbit coupling a gap in r²SCAN+rVV10 is usually too narrow, so it needn't be nearer the real one than the gap without."], "structure": {"cell": {"a": 7.11, "b": 7.093, "c": 15.03}, "sites": [["N", "8m", 0.2068, 0, 0.4048], ["H", "8l", 0, 0.3895, 0.3129], ["H", "8m", 0.1485, 0, 0.3427], ["H", "8m", 0.3612, 0, 0.0542], ["H", "16o", 0.2074, 0.3843, 0.0917], ["Zn", "2a", 0, 0, 0], ["Pt", "2c", 0.5, 0.5, 0], ["C", "8l", 0, 0.1103, 0.1809], ["O", "4e", 0.2843, 0, 0], ["O", "4j", 0.5, 0, 0.1476], ["O", "8l", 0, 0.1878, 0.2548], ["O", "8l", 0, 0.1913, 0.1057]], "relaxed_in": "r²SCAN+rVV10", "starting_structure": "a calculated one from the Open Quantum Materials Database"}, "values": {"mean_charges_e": {"N": -1.11, "H": 0.53, "Zn": 1.44, "Pt": 0.71, "C": 1.74, "O": -1.28}, "charges_of_unlike_sites_e": {"H1": 0.65, "H2": 0.46, "H3": 0.65, "H4": 0.45}, "mean_basin_volumes_Å3": {"N": 14.9, "H": 2.5, "Zn": 8.6, "Pt": 24.5, "C": 5.4, "O": 17.5}}, "ground_state": {"method": "r²SCAN+rVV10", "program": "our DFT code", "energy_above_hull_meV_per_atom": 56, "magnetic_order": "none"}, "run_times": {"this_property": ["Our DFT code, r²SCAN+rVV10 single point with Bader charges (42 atoms, 120 k-points): 22 s on 16 vCPUs (AMD EPYC)."]}}